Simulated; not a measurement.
{"formula": "CsMgVCl6", "space_group": "C2", "property": "effective masses", "method": {"name": "r²SCAN+U+rVV10 without spin–orbit coupling or phonons, as the bare bands' conductivity masses, averaged over each edge's carriers at 300 K", "program": "The DFT code and BoltzTraP2 26.3.1"}, "notes": ["A carrier's mass is the harmonic mean over directions.", "The distance to the next band is the least at one k-point, among the states within 0.1 eV of the edge.", "A density-of-states mass is that of one band with both spins which would hold as many carriers.", "The moments are held in their order, which a real crystal may have lost at 300 K. Another order, even of nearly the same energy, can halve or double a heavy mass.", "Values are capped at 50 mₑ. A heavier mass is only rough, and the interpolation's noise can make it far too light.", "These masses can depend strongly on the U, and with the same U two codes differed by a quarter in one of our tests. Real carriers in such a crystal may hop as small polarons, which are left out.", "Coordinates of k are in the reciprocal axes of the conventional cell.", "The remaining notes are on the crystal's structure and ground state.", "The crystal's structure is within 0.1 Å of space group P312.", "In our tests on five chlorides and bromides, the gap in r²SCAN with a U was up to 1.5 eV too narrow.", "r²SCAN+U+rVV10 can choose the wrong magnetic order, or give one to a crystal that really has none.", "With a U, an order of the d orbitals can distort a crystal far more than it really does."], "caution": "Some of these results are doubtful; see the notes after them.", "values": {"electron_mass_mₑ": 11, "electron_masses_by_direction_mₑ": {"at 4° from the normal to the bc plane": 6.4, "along b": 9.6, "at 4° from c": "over 50"}, "electron_density_of_states_mass_mₑ": 4.9, "effective_density_of_conduction_states_at_300_K_per_cm3": 2.8e+20, "conduction_bottom_at": "zone-boundary point k = (0, 1, 0)", "distance_to_the_next_conduction_band_of_its_spin_eV": 1.47, "distance_to_the_conduction_bottom_of_the_other_spin_eV": 1.21, "hole_mass_mₑ": 17, "hole_masses_by_direction_mₑ": {"along b": 8.0, "at 16° from [10−1]": 24, "at 4° from [101]": "over 50"}, "hole_density_of_states_mass_mₑ": 12, "effective_density_of_valence_states_at_300_K_per_cm3": 1e+21, "valence_top_at": "zone-boundary point k = (0.5, 0.5, −0.5)", "distance_to_the_next_valence_band_of_its_spin_eV": 0.01, "distance_to_the_valence_top_of_the_other_spin_eV": 1.01}, "structure": {"cell": {"a": 6.331, "b": 10.96, "c": 7.772, "beta": 90.28}, "sites": [["Cs", "2a", 0, 0, 0], ["Mg", "2b", 0, 0.333, 0.5], ["V", "2b", 0, 0.6673, 0.5], ["Cl", "4c", 0.1264, 0.505, 0.681], ["Cl", "4c", 0.1754, 0.8121, 0.6788], ["Cl", "4c", 0.1909, 0.1799, 0.6778]], "relaxed_in": "r²SCAN+U+rVV10 (U = 1 eV on V)", "starting_structure": "a calculated one from the Alexandria database"}, "ground_state": {"method": "r²SCAN+U+rVV10", "program": "dft", "energy_above_hull_meV_per_atom": 35, "magnetic_order": "ferromagnetic", "kind_of_order_is_decided_in_this_method": false}, "notes_on_the_results": {"notes": ["Electrons, whose edge lies at the zone-boundary point k = (0, 1, 0): 6.41 mₑ at 4° from the normal to the bc plane, 9.59 along b and 80 at 4° from c, with a harmonic mean of 11.0. Their density-of-states mass, that of one band with both spins which would hold as many carriers as all their valleys do, is 4.95 mₑ. At the edge's own wavevector, the next band of its spin lies 1.63 eV higher. Among the states within 0.1 eV of the edge, that vertical distance falls to about 1.47 eV. The other spin's edge lies about 1.21 eV higher.", "Holes, whose edge lies at the zone-boundary point k = (0.5, 0.5, −0.5): 7.96 mₑ along b, 24.5 at 16° from [10−1] and 67 at 4° from [101], with a harmonic mean of 16.6. Their density-of-states mass, that of one band with both spins which would hold as many carriers as all their valleys do, is 11.8 mₑ. At the edge's own wavevector, the next band of its spin lies 0.24 eV lower. Among the states within 0.1 eV of the edge, that vertical distance falls to about 0.01 eV. The other spin's edge lies about 1.01 eV lower.", "The gap of these bands, 1.56 eV, is well under HSE06's, 3.01, but HSE06 can overstate the gaps of such compounds, so either may be the nearer.", "The remaining notes are on the crystal's structure and ground state.", "The crystal's relaxation began in space group P312 with 9 atoms in the primitive cell, and didn't keep that symmetry.", "The magnetic order is undecided, since the lowest states are too close to rank with confidence.", "The gap depends on the order: in r²SCAN+U+rVV10 and on the same k-points, another state, with opposed spins and no net moment, has a gap that is 0.08 eV wider."], "on_the_method": {"known_error": "We have no test on magnets or on bands as narrow as its electrons' and holes', whose masses depend strongly on the functional and the U, and whose real carriers often hop as small polarons."}}, "run_times": {"this_property": ["r²SCAN+U+rVV10 single point with band energies, 5 runs (9 atoms, 144 k-points, spin-polarised): from 21 s (bands at 320 k-points) to 39 s (bands at 91 k-points) on 16 vCPUs, summing to 2.6 min.", "BoltzTraP2, band interpolation and Boltzmann transport (9 atoms, 3 bands, 410 irreducible k-points): 3 s on 4 vCPUs (AMD EPYC).", "Together these used 42 vCPU-minutes."]}}